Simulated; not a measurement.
{"formula": "Ru2ZnSi", "space_group": "Fm-3m", "property": "Mössbauer parameters", "of": {"nucleus": "99Ru"}, "method": {"name": "r²SCAN", "program": "dft", "known_error": "In our tests its isomer shifts missed 11 measured ones by 0.06 mm/s on average, of a range of 1.9."}, "notes": ["The parameters are for atoms at rest. Velocities are for the γ ray of 89.4 keV.", "The isomer shift is against Ru metal, from the density at the nucleus by a straight line that is fitted to the measured shifts of 11 sites. Four of those are complex ions, which we calculated in salts of our own choice."], "structure": {"cell": {"a": 5.882}, "sites": [["Ru", "8c", 0.25, 0.25, 0.25], ["Zn", "4a", 0, 0, 0], ["Si", "4b", 0.5, 0.5, 0.5]], "relaxed_in": "r²SCAN", "starting_structure": "a calculated one from the Alexandria database"}, "values": {"sites": {"Ru": {"isomer_shift_mm_per_s": -0.49, "quadrupole_coupling_mm_per_s": 0}}}, "ground_state": {"method": "r²SCAN", "program": "dft", "energy_above_hull_meV_per_atom": 39, "magnetic_order": "none"}, "notes_on_the_results": {"notes": ["By Löwdin's projections, Ru's d orbitals hold 7.68 electrons. These counts move charge from anions to cations, so they compare only between sites with like neighbours, and to about 0.03 electron."]}, "run_times": {"this_property": ["r²SCAN single point with electric field gradients, 2 runs (4 atoms): 11 s (20×20×20 k-mesh) and 26 s (27×27×27 k-mesh) on 4 vCPUs (Intel Xeon).", "r²SCAN single point (4 atoms, 16×16×16 k-mesh): 4 s on 4 vCPUs (AMD EPYC).", "Together these used 2.7 vCPU-minutes."]}}